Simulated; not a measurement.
{"formula": "Tl2Ba(CO3)2", "space_group": "R-3m", "property": "spin–orbit splittings at the band edges", "method": {"name": "r²SCAN with spin–orbit coupling", "program": "dft", "known_error": "In our tests on 11 semiconductors with no atom heavier than tellurium, r²SCAN's split-off energies were typically 5% under the measured ones (in Carrier and Wei, arXiv:cond-mat/0403409), while its gaps are usually too narrow, and its spin splittings have had only one test against measurement (Sakano et al., arXiv:1205.3005)."}, "notes": ["The bands, and so the gap, were made self-consistent with spin–orbit coupling, with no atom moved.", "The crystal has an inversion, which with time reversal keeps every level twofold, so no band's spins are split.", "The remaining notes are on the crystal's structure and ground state.", "The gap in r²SCAN is typically 20 to 30% too narrow, by our tests.", "With spin–orbit coupling a gap in r²SCAN is usually too narrow, so it needn't be nearer the real one than the gap without."], "values": {"r²SCAN_gap_without_the_coupling_eV": 3.42, "r²SCAN_gap_with_the_coupling_eV": 3.21, "valence_top_at": "Γ", "conduction_bottom_at": "Γ", "valence_spin_splitting_meV": 0, "valence_spin_splitting_coefficient_α_eV_Å": 0, "conduction_spin_splitting_meV": 0, "conduction_spin_splitting_coefficient_α_eV_Å": 0}, "structure": {"cell": {"a": 5.644, "c": 20.55}, "sites": [["Tl", "6c", 0, 0, 0.2025], ["Ba", "3a", 0, 0, 0], ["C", "6c", 0, 0, 0.4193], ["O", "18h", 0.1319, 0.8681, 0.5809]], "relaxed_in": "r²SCAN", "starting_structure": "a calculated one from the Alexandria database"}, "ground_state": {"method": "r²SCAN", "program": "dft", "energy_above_hull_meV_per_atom": 52, "magnetic_order": "none"}, "notes_on_the_results": {"notes": ["Without the coupling, neither edge is a threefold level that lies clear of the other bands, so no split-off energy is given."]}, "run_times": {"this_property": ["r²SCAN+SOC single point with band energies (11 atoms, 4×4×4 k-mesh, with a search for the band edges over many further k-points): 6 s on 16 vCPUs (Intel Xeon)."]}}